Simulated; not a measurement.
{"material": "amorphous Al₈₄La₈Si₈ oxide", "nominal_atomic_percent": {"Al": 33.07, "La": 3.15, "O": 60.63, "Si": 3.15}, "how_its_cells_were_made": "The learned potential PET-MAD-S 1.6 cooled 6 melts of about 100 atoms (starting temperature 3100 to 3700 K) at 68 to 82 K/ps, with its pressure corrected to DFT's, to 45% of their starting temperature, and then to 300 K in a few ps. VASP, in r²SCAN+rVV10 without spin, then relaxed each glass's atoms and volume at 0 K. Springs kept the hot anions from pairing. So fast a quench leaves more disorder than a real glass has, and the composition may really crystallise or unmix.", "cell": "Number 3 of 6. One cell's values scatter about the glass's.", "atoms_in_the_cell": {"Al": 33, "La": 3, "O": 60, "Si": 3}, "structure": {"method": "A learned potential's quench, last relaxed in r²SCAN+rVV10 by our DFT code.", "cubic_cell_side_angstrom": 10.28, "positions_angstrom": {"Al": [[8.87, 5.14, 3.74], [1.12, 4.36, 5.75], [2.6, 1.43, 7.26], [5.5, 2.63, 7.19], [7.65, 0.28, 6.57], [3.91, 8.52, 3.48], [5.38, 5.33, 1.81], [10.21, 6.76, 0.85], [6.07, 0.55, 3.11], [8.17, 6.39, 9.02], [1.42, 6.44, 3.82], [3.78, 10.14, 0.88], [7.02, 3.79, 9.79], [9.75, 3.73, 1.5], [0.46, 0.46, 0.41], [10.06, 1.51, 5.91], [2.84, 7.09, 0.94], [5.04, 6.13, 9.29], [6.28, 7.93, 7.2], [7.78, 2.56, 4.07], [5.14, 2.52, 1.01], [3.08, 3.87, 8.08], [0.68, 9.78, 7.79], [4.66, 3.18, 4.28], [8.46, 9.08, 9.34], [3.84, 8.82, 8.43], [8.28, 9.98, 1.99], [4.95, 10.06, 5.8], [2.69, 4.22, 2.71], [1.96, 2.63, 0.63], [6.34, 0.4, 9.63], [0.98, 9.04, 2.69], [7.41, 4.8, 6.62]], "La": [[9.21, 7.66, 5.83], [4.19, 6.03, 5.65], [10.16, 3.54, 8.47]], "O": [[9.72, 5.58, 2.05], [2.8, 7.49, 4.39], [6.69, 5.54, 9.44], [6.94, 3.49, 7.82], [6.9, 9.07, 5.95], [7.16, 8.98, 2.91], [8.7, 4.03, 10.27], [3.17, 2.36, 3.74], [5.32, 7.74, 8.74], [4.51, 8.62, 6.71], [8.85, 3.47, 2.99], [0.1, 2.15, 0.34], [0.63, 6.02, 9.63], [2.74, 7.46, 9.2], [7.89, 7.9, 8.09], [2.42, 9.97, 3.29], [4.65, 10.01, 9.61], [1.68, 5.56, 7.28], [7.69, 4.24, 4.96], [0.87, 1.22, 4.6], [4.51, 4.63, 3.23], [2.49, 9.97, 8.02], [2.26, 5.96, 2.22], [10.04, 3.3, 6.14], [3.55, 3.17, 1.24], [4.9, 9.92, 4.05], [4.27, 6.02, 0.59], [0.32, 7.93, 3.81], [8.31, 1.5, 5.43], [1.21, 3.52, 1.99], [6.62, 6.51, 1.89], [6.16, 2.13, 9.86], [7.97, 6.72, 4.03], [0.79, 1.31, 7.47], [2.23, 0.74, 0.64], [4.0, 2.28, 8.09], [10.1, 9.81, 9.37], [8.79, 5.48, 7.59], [4.23, 5.14, 8.12], [7.54, 9.86, 0.41], [4.97, 3.71, 5.89], [8.85, 7.48, 0.0], [2.0, 3.5, 9.39], [10.03, 10.04, 1.89], [5.3, 7.4, 3.89], [0.02, 5.6, 4.81], [2.27, 4.82, 4.45], [1.21, 8.0, 1.21], [5.99, 2.19, 3.87], [3.76, 8.53, 1.65], [5.05, 0.84, 1.65], [3.26, 0.69, 5.71], [6.16, 3.91, 1.16], [7.73, 1.12, 2.77], [7.52, 0.13, 8.35], [5.9, 1.05, 6.55], [6.42, 6.29, 6.51], [0.68, 7.94, 7.61], [2.27, 3.22, 6.64], [9.54, 9.95, 6.55]], "Si": [[6.77, 7.41, 3.19], [2.42, 1.02, 4.3], [1.42, 6.74, 8.4]]}}, "density": {"method": "The volume that VASP's r²SCAN+rVV10 gave after the learned potential's quench.", "known_error": "It was 4% from the measured density (root mean square) in 45 oxide glasses and dense films.", "g_per_cm3": 3.59}, "thermal_conductivity": {"method": "Calculated by the harmonic theory of Allen and Feldman, in r²SCAN+rVV10 without spin, by our plane-wave PAW DFT code. That relaxed the cell's atoms again at its volume, to 0.003 eV/Å, and found its force constants by perturbation theory, at 500 eV and Γ. They were interpolated to 4×4×4 wavevectors, with the long-ranged forces of the Born charges. A mode's diffusivity sums its couplings to the others by the heat flux, and we gave that sum's delta function a Gaussian's standard deviation of 1.5 meV, which is four spacings of the lower half of the modes. The modes have Bose–Einstein statistics, and the structure is frozen at every temperature. Anharmonicity, the long free paths of sound waves, any electrons' heat and a film's interfaces are left out.", "known_error": "It usually reads low, and it failed its check on films. For about 55 bulk oxide glasses at room temperature, it gave a median 0.8 of the measured value, and 0.65 to 1.1 for eight in ten. About a quarter of those were measured as diffusivities, which we multiplied by our own heat capacities. For 19 oxide and nitride films the median was 0.8 too, but that range was 0.5 to 1.6, and it predicted the changes between one laboratory's films no better than assuming none. In–Zn and In–Ga–Zn oxides read 0.45 to 0.75, and no oxide of Hf or Zr could be checked. Other temperatures are nearly unchecked, and the cold values can be much lower still, as Si₃N₄'s was at 100 K.", "at_300_k_w_per_m_k": 1.37, "along_x_y_and_z_at_300_k_w_per_m_k": [1.48, 1.48, 1.17], "by_temperature_w_per_m_k": {"100 K": 0.502, "150 K": 0.814, "200 K": 1.06, "250 K": 1.24, "300 K": 1.37, "400 K": 1.55, "500 K": 1.65, "600 K": 1.71}}, "dielectric_response": {"method": "Perturbation theory in r²SCAN+rVV10 by our DFT code, on a shifted 2×2×2 mesh, with the ions' part from the harmonic modes at Γ. One soft mode can dominate that part in a cell.", "known_error": "These weren't themselves checked against measurements. In 356 oxide cells both constants were a median 2% above those of a method in VASP, whose static constant erred by about 25% against measured oxides. That one was 1.6 to 1.8 times too high for five of nine films with much La or Zr, and only 0.4 to 0.6 of the four highest measured constants, those of Nb₂O₅, SrTa₂O₆, LaLuO₃ and a bismuth borate.", "electronic_dielectric_constant": 2.96, "static_dielectric_constant": 9.61, "mean_born_charges_e": {"Al": 2.79, "La": 3.92, "O": -1.89, "Si": 3.22}}, "run_times": ["r²SCAN+rVV10 relaxation, perturbation theory with a field and Allen–Feldman sums in our DFT code (99 atoms): 380 s on 16 vCPUs (AMD EPYC)."]}